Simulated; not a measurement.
{"formula": "Mg4MnTe4Se", "space_group": "I-4", "property": "orbital make-up of the electronic states", "method": {"name": "r²SCAN+rVV10, with Löwdin's projections of the states", "program": "our DFT code", "known_error": "In our tests on 61 crystals, our DFT code and VASP agreed within 0.05 eV on a centre and 1 point on a share nine times in ten, but another choice of orbitals often changes a share by 10 to 60% of itself, and typically moves a centre by 0.1 eV, or by 0.3 for an early metal's d and 0.7 for a metal's p."}, "notes": ["Our DFT code projects the states on free atoms' orbitals, made orthogonal by Löwdin's method, and our own script averages over energy, so counts and shares are approximate.", "A shell's centre is the mean energy of the middle 80% of its filled states, over all its element's atoms, and its marks are the means around their 10% and 90% points. Its count includes its share of the bonds, so a formally empty shell has one too.", "Energies are from the valence-band top, and states are counted down to −12 eV, or −17 for Te 5s, Te 5p and Se 4p. A shell may have gaps between its marks, so its centre is a mean and needn't be a level. Weight in a distant band can pull a mark far out, and the centre too.", "The shares of the highest filled and the lowest empty state are means over any states that are degenerate with them. Those within 0.3 eV can differ, since a flatter band nearby can outweigh that state.", "The rest of the states lies in shells that aren't named, such as most elements' outer s, or in no orbital, as between the atoms. At the lowest empty state it is so large that the named shells are a poor description. Most metals' empty p shells aren't projected on, so their neighbours' counts and shares take in part of that weight.", "These states are calculated without spin–orbit coupling, which would split Se 4p and Te 5p.", "The remaining notes are on the crystal's structure and ground state.", "Without a U, the gap in r²SCAN+rVV10 of a compound with moments on an open d shell can be several times too narrow.", "With spin–orbit coupling a gap in r²SCAN+rVV10 is usually too narrow, so it needn't be nearer the real one than the gap without.", "r²SCAN+rVV10 can choose the wrong magnetic order, or give one to a crystal that really has none."], "caution": "The crystal's structure or ground state is in some doubt; see the notes after the results.", "structure": {"cell": {"a": 9.968, "c": 6.315}, "sites": [["Mg", "8g", 0.0946, 0.3089, 0.4828], ["Mn", "2a", 0, 0, 0], ["Te", "8g", 0.0989, 0.7985, 0.7536], ["Se", "2c", 0, 0.5, 0.25]], "relaxed_in": "r²SCAN+rVV10", "starting_structure": "a calculated one, made by putting other elements into a structure from the Materials Project or the Crystallography Open Database and relaxing it with the learned potential PET-OMat"}, "values": {"filled_shells": {"Mn 3d": {"electrons_per_atom": 5.3, "centre_eV": -2.55, "lower_mark_eV": -3.3, "upper_mark_eV": -0.7}, "Te 5s": {"electrons_per_atom": 1.8, "centre_eV": -10.1, "lower_mark_eV": -10.4, "upper_mark_eV": -9.3}, "Te 5p": {"electrons_per_atom": 5.3, "centre_eV": -1.62, "lower_mark_eV": -3.2, "upper_mark_eV": -0.4}, "Se 4p": {"electrons_per_atom": 5.4, "centre_eV": -2.28, "lower_mark_eV": -3.4, "upper_mark_eV": -1.1}}, "shares_within_0.3_eV_of_the_valence_band_top_percent": {"Te 5p": 78, "Mn 3d": 14, "Se 4p": 3, "Te 5s": 1, "the rest": 4}, "shares_within_0.3_eV_of_the_conduction_band_bottom_percent": {"Mn 3d": 71, "Te 5p": 3, "Te 5s": 1, "the rest": 25}, "shares_of_the_highest_filled_state_percent": {"Te 5p": 77, "Mn 3d": 13, "Se 4p": 6, "the rest": 3}, "shares_of_the_lowest_empty_state_percent": {"Mn 3d": 44, "Te 5p": 4, "Te 5s": 2, "the rest": 51}}, "ground_state": {"method": "r²SCAN+rVV10", "program": "our DFT code", "energy_above_hull_meV_per_atom": 21, "magnetic_order": "antiferromagnetic"}, "notes_on_the_results": {"notes": ["The remaining notes are on the crystal's structure and ground state.", "The ground state's band edges weren't searched for again with spin–orbit coupling, so its gap with that may be too wide."]}, "run_times": {"this_property": ["Our DFT code, r²SCAN+rVV10 single point with density of states (20 atoms, 36 k-points, 324-point k-mesh for the density of states, spin-polarised): 3.3 min on 16 vCPUs (AMD EPYC)."]}}